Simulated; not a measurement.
{"formula": "Hf3IrSi3", "space_group": "C2/m", "property": "orbital make-up of the electronic states", "method": {"name": "r²SCAN, with Löwdin's projections of the states", "program": "our DFT code", "known_error": "In our tests on 61 crystals, our DFT code and VASP agreed within 0.05 eV on a centre and 1 point on a share nine times in ten, but another choice of orbitals often changes a share by 10 to 60% of itself, and typically moves a centre by 0.1 eV, or by 0.3 for an early metal's d and 0.7 for a metal's p."}, "notes": ["Our DFT code projects the states on free atoms' orbitals, made orthogonal by Löwdin's method, and our own script averages over energy, so counts and shares are approximate.", "A shell's centre is the mean energy of the middle 80% of its filled states, over all its element's atoms, and its marks are the means around their 10% and 90% points. Its count includes its share of the bonds, so a formally empty shell has one too.", "Energies are from the Fermi level, and states are counted down to −12 eV, or −17 for Hf 5d and Si 3p. A shell may have gaps between its marks, so its centre is a mean and needn't be a level. Weight in a distant band can pull a mark far out, and the centre too.", "Densities of states are of both spins, and are converged to about 5%, except beside narrow peaks and in dips. Those at the Fermi level are averaged over about 0.1 eV, so beside a steep edge they take in its tail.", "The rest of the states lies in shells that aren't named, such as most elements' outer s, or in no orbital, as between the atoms. Most metals' empty p shells aren't projected on, so their neighbours' counts and shares take in part of that weight.", "These states are calculated without spin–orbit coupling, which would split Hf 5d and Ir 5d."], "caution": "The crystal's structure or ground state is in some doubt; see the notes after the results.", "structure": {"cell": {"a": 10.009, "b": 3.908, "c": 12.693, "beta": 110.49}, "sites": [["Hf", "4i", 0.0142, 0, 0.3729], ["Hf", "4i", 0.1076, 0, 0.9205], ["Hf", "4i", 0.2433, 0, 0.2234], ["Ir", "4i", 0.263, 0, 0.592], ["Si", "4i", 0.3763, 0, 0.4506], ["Si", "4i", 0.3852, 0, 0.926], ["Si", "4i", 0.4688, 0, 0.7672]], "relaxed_in": "r²SCAN", "starting_structure": "a calculated one from the Alexandria database"}, "values": {"filled_shells": {"Hf 5d": {"electrons_per_atom": 3.2, "centre_eV": -2.73, "lower_mark_eV": -7.3, "upper_mark_eV": -0.5}, "Ir 5d": {"electrons_per_atom": 8.1, "centre_eV": -3.95, "lower_mark_eV": -6.5, "upper_mark_eV": -1.5}, "Si 3p": {"electrons_per_atom": 2.9, "centre_eV": -4.26, "lower_mark_eV": -7.8, "upper_mark_eV": -1.7}}, "states_at_the_fermi_level_per_eV_per_atom": 0.42, "mean_states_per_eV_per_atom_in_ranges_from_the_fermi_level": {"−1.5 to 0 eV": 0.46, "−0.3 to 0 eV": 0.42, "0 to 0.3 eV": 0.41, "0 to 1.5 eV": 0.4}, "shares_at_the_fermi_level_percent": {"Hf 5d": 63, "Ir 5d": 16, "Si 3p": 13, "the rest": 7}, "states_at_the_fermi_level_per_eV_per_atom_of_its_element": {"Hf 5d": 0.62, "Ir 5d": 0.48, "Si 3p": 0.13}}, "ground_state": {"method": "r²SCAN", "program": "our DFT code", "energy_above_hull_meV_per_atom": 44, "magnetic_order": "none"}, "notes_on_the_results": {"notes": ["Within 1.5 eV of the Fermi level the density of states, per eV and atom and averaged over about 0.1 eV, is highest (0.79) at the lower end of that range. Within 1.5 eV of the Fermi level it is lowest (0.27) at +0.45 eV.", "The remaining notes are on the crystal's structure and ground state.", "Another structure of this formula, one built by analogy with a form of Sc₃IrSi₃, in space group Pnma, lies 28 meV per atom below the crystal."]}, "run_times": {"this_property": ["Our DFT code, r²SCAN single point with density of states (14 atoms, 10×10×10 k-mesh, 18×18×18 k-mesh for the density of states): 8.6 min on 16 vCPUs (Intel Xeon)."]}}